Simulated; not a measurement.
{"formula": "Cu2ZnSiS4", "space_group": "Pmn2_1", "property": "point defect", "of": {"defect": "N on S's site", "site": ["S", "2a", 0, 0.6804, 0.3405]}, "method": {"name": "r²SCAN supercell at one k-point, searched from several starting structures in PBEsol, corrected for its size, and set against HSE06's band edges", "program": "VASP 6.6.1, with our DFT code for the band edges and the permittivity, and pydefect 0.10.1 for the correction", "known_error": "Twenty-four acceptors' levels were 0.26 eV from measured ones on average, and mostly too deep, and localised holes were up to 0.8 eV too deep; formation energies were 0.5 eV off for Schottky and Frenkel pairs, nearly all in halides, and a like calculation of neutral oxygen vacancies was 0.8 eV off."}, "notes": ["N₂ is taken as no richer than at 1000 K and 1 bar, and all else is at 0 K.", "The remaining notes are on the crystal's structure and ground state.", "r²SCAN puts Cu's and Ag's filled d levels too high, so such a compound's gap is typically 0.6 to 1.1 eV too narrow, and can close."], "caution": "Some of these results are doubtful; see the notes after them.", "structure": {"cell": {"a": 7.311, "b": 6.41, "c": 6.116}, "sites": [["Cu", "4b", 0.248, 0.1717, 0], ["Zn", "2a", 0, 0.3483, 0.4908], ["Si", "2a", 0, 0.6702, 0.9897], ["S", "2a", 0, 0.3553, 0.8738], ["S", "2a", 0, 0.6804, 0.3405], ["S", "4b", 0.2371, 0.8341, 0.8712]], "relaxed_in": "r²SCAN", "starting_structure": "a measured one from the Crystallography Open Database"}, "values": {"host_band_gap_eV": 2.67, "stable_charges": [0, -1], "further_charges_may_be_stable": true, "transition_levels": [{"charges": "0/-1", "above_valence_band_eV": 0.7, "below_conduction_band_eV": 1.97, "kind": "hole localised at the defect"}], "formation_energy_with_fermi_level_at_valence_band_top_eV": {"0": 2.35, "-1": 3.05}, "formation_energy_with_fermi_level_in_mid_gap_eV": 1.71, "growth_for_these_energies": {"favours_the_defect": "most", "chemical_potentials_from_elements_at_0_K_eV": {"N": -1.52, "S": -0.83}, "in_equilibrium_with": ["elemental Cu", "solid ZnS from the Materials Project", "solid Si₃N₄ from the Materials Project", "solid Cu₃SiS₄ from Alexandria"]}, "unpaired_electrons": {"0": 1, "-1": 0}, "capture_of_a_carrier": {"charge_before": 0, "captures": "electron", "zero_phonon_line_eV": 1.97, "relaxation_energy_eV": 0.19, "mean_phonon_energy_meV": 56, "huang_rhys_factor": 3.3, "classical_barrier_to_nonradiative_capture_eV": 4.28, "emission_peak_if_radiative_eV": 1.78, "emission_width_at_300_K_eV": 0.27}}, "ground_state": {"method": "r²SCAN", "program": "our DFT code", "energy_above_hull_meV_per_atom": 0, "magnetic_order": "none"}, "notes_on_the_results": {"notes": ["Charges from +1 to −1 were calculated, in a supercell of 64 atoms whose images lie 11.5 Å apart. There, at one mean-value k-point, away from Γ, VASP relaxed ten defect structures with PBEsol, and then, with r²SCAN, the best at each charge that the defect held. A relaxation stops, often at its first step in the second functional, once it is predicted to gain under 4 meV more in the first or 8 meV in the second, and that gain is counted. One that runs out of steps may have up to 50 meV left. The size correction (after Kumagai and Oba) uses a static permittivity of 8.2 to 9.2 by axis. Of three sites it is on the one that is lowest at a charge of −1, by 0.01 and 0.12 eV in PBEsol. Its other charges were started only there, and on another site its levels may differ.", "Aligned by the mean electrostatic potential, HSE06's valence-band top lies 0.72 eV below r²SCAN's, and its conduction-band bottom 0.14 eV above r²SCAN's, whose gap is 1.81 eV with the supercell's settings. Unless it is said below, a deep level stays put while those edges move, so its depth changes by that edge's shift.", "At the level (0/−1) the hole is localised on a pair of Cu that were 2.96 Å apart. Its energy is taken from the orbital that it empties, in the distorted cell with that orbital filled, since r²SCAN would spread it out, and moves with the valence-band top from r²SCAN to HSE06. It isn't known whether the defect can turn positive, since no starting structure put a second hole into the first one's distortion.", "At a charge of −1, it has 1 Si at 1.68 Å, 1 Zn at 1.96 Å and 2 Cu at 2.01 Å, where S had 1 Si at 2.15 Å, 2 Cu at 2.29 Å and 1 Zn at 2.32 Å. At a charge of 0 the defect has the localised hole. It is shared by two Cu, which close from 2.96 to 2.82 Å and hold 34% of its orbital each.", "At a charge of 0 the defect can capture an electron from the conduction-band bottom, which frees 1.97 eV. The atoms then move, by 2.0 amu^½ Å in mass-weighted distance, and give 0.19 eV to phonons, so the emission peaks at 1.78 eV. Of that relaxation, 0.06 eV is the correction for the cell's size, mostly for the ions' polarisation beyond it. The motion and its forces are only those within the cell. By the forces that set off that motion, the phonons' mean energy is 56 meV, and so the Huang–Rhys factor is 3.3. That makes the band 0.24 eV wide at half its height in the cold, and 0.27 eV at 300 K. The two states' parabolas cross 4.3 eV up, which is the classical barrier to capture without light. Any error in HSE06's gap passes into these energies. Stiff modes rule the phonons' mean energy, so the Huang–Rhys factor is a lower bound. In our tests in GaN, this method's emission peaks were 0.15 to 0.9 eV too low.", "With the Fermi level at the valence-band top, the formation energy is 4.63 eV at a charge of +1. By these runs that charge is never stable, and in a larger cell the defect may not keep it.", "Only the nearest neighbours are listed, so longer bonds may be left out. HSE06 often makes so wide a gap too narrow, by a few tenths of an eV or, in the widest, by over 2 eV, so levels may lie further from one edge or both than is given, and one just inside the true gap may be missed. The edges' error also passes into the formation energies of charged states, and of those with a shallow or localised carrier.", "Another form of this crystal is 2 meV per atom lower, so this one may be unstable to a distortion that this supercell can't hold."]}, "run_times": {"this_property": ["Our DFT code, r²SCAN single point (16 atoms, 36 k-points): 14 s on 4 vCPUs (AMD EPYC).", "Our DFT code, HSE06 single point with band energies (16 atoms, 36 k-points, bands at 1 k-point): 91 s on 16 vCPUs (AMD EPYC).", "Our DFT code, r²SCAN single point with band energies (16 atoms, 64 k-points, bands at 4 k-points): 20 s on 4 vCPUs (AMD EPYC).", "Our DFT code, r²SCAN DFPT Γ-point phonons, permittivity and Born charges with their ground state (16 atoms, 54 k-points, 54-point k-mesh for the density and further k-points of its own for the field's response): 68 s on 16 vCPUs (AMD EPYC).", "pydefect, finite-size charge corrections, 13 runs: 2 to 3 s each on 4 vCPUs, summing to 31 s.", "Its runs, timed or not, include those on the perfect crystal, and any on an element, but not those behind its hull of competing phases."]}}